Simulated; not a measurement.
{"subject": "Diffusion of one Ge adatom on Mg(0001)", "series": ["Adatoms on Mg(0001), in which the adatom changes", "Ge adatoms on metals' close-packed faces, in which the substrate's metal changes"], "substrate": "The cell has Mg₆₄ and one adatom, in 12.71 × 12.71 Å at 60°, and is 23.2 Å high. It was cut from the hcp crystal (a = 3.177 Å in r²SCAN+rVV10, and r²SCAN+rVV10's c/a of 1.618), with close-packed rows along x, and its lowest 32 atoms are held. The clean slab was relaxed in each semilocal method, also from one random shake, which found nothing lower by over 0.02 eV. No other reconstruction was tried, whatever the real face does.", "method": {"r²SCAN+rVV10": "Plane-wave PAW in the DFT code, with a cutoff of 450 eV (the middle of a smooth one), 3 × 3 k-points centred on Γ, Gaussian smearing of 0.15 eV extrapolated to zero, and a dipole correction. Sites and saddles were run without spin, unless a test of each found a lower magnetic state. Each site and saddle is converged to 0.03 eV/Å on DFT's own forces, and each saddle's DFT curvature along its path is negative or nearly zero, unless a doubt says otherwise. Forces had an SCF tolerance of 1e-6 eV an atom, which is looser than the default. Each energy had the default, and the program's search for lower electronic states.", "PBEsol": "Converged in the same way at its own lattice constant (-0.0%), with a cutoff of 420 eV. Its points began at r²SCAN+rVV10's, and it had no search of its own for other sites or paths.", "RPBE": "Converged in the same way at its own lattice constant (+1.7%), with a cutoff of 420 eV. Its points began at r²SCAN+rVV10's, and it had no search of its own for other sites or paths.", "search": "The learned potential PET-MAD-S v1.6.0, corrected to this case's 19 r²SCAN+rVV10 points, proposed the structures. From 6 unlike places it found 1 site and traced 2 paths between sites, and 2 exchanges with one surface atom, of which DFT followed the lowest if it came within about 0.6 eV of the hops. Every energy here is DFT's, but which sites a saddle joins, and the stability of each point in other directions, rest on that corrected potential.", "left_out": "The energies have no zero-point or thermal part, and no spin–orbit coupling. The cell is neutral, and the surface has no defects but those named."}, "known_errors": ["Against 87 measured barriers on flat faces, mostly of metals, r²SCAN+rVV10's median error is 26% (0.08 eV), more often too high than too low, which misses our mark of 20%. Between cases that share an adatom or a substrate and differ by over 0.1 eV, it has the right order in 169 of 186 pairs, with a mean error of 47% of the mean difference. The measurements have errors too, and those of different laboratories sometimes differ severalfold. On the 67 that all three have, the median errors are 25% in r²SCAN+rVV10, 26% in PBEsol and 19% in RPBE.", "Against 26 measured adsorption energies of metal atoms, nearly all on metals, r²SCAN+rVV10's median error is 26% (0.53 eV; always guessing the measured median gives 15%), and it binds too strongly in 21. That misses our mark of 10%.", "A harder search from other starts, begun on another potential, was made for 24 random cases of this sort. It changed none of 31 barriers by over 0.03 eV, and 2 more had a value in only one of the searches. Rearranged structures are only met by chance, and it met one over 0.1 eV below the usual search's lowest in 1 of those cases. In one its lowest site was 1.6 eV (20%) higher.", "In 15 random cases on flat metals, two more layers with a finer k-mesh and more vacuum changed barriers by a mean of 0.01 eV (2% of their mean size) and at most 0.03 eV, and adsorption energies by a mean of 0.04 eV (1% or less of their mean size) and at most 0.14 eV. In 1 case the larger cell gave no barrier. In one more the two cells' lowest sites were unlike structures, 2.8 eV apart.", "In 11 random cases on flat metals, a wider cell changed barriers by a mean of 0.01 eV (3% of their mean size) and at most 0.07 eV, and adsorption energies by a mean of 0.04 eV (1% of their mean size) and at most 0.11 eV. In one more the two cells' lowest sites were unlike structures, 1.1 eV apart."], "meanings": "An adsorption energy is from the clean slab and the free atom, and is negative where the atom binds. A barrier for hopping is the highest saddle on the lowest route that was found from the adatom's lowest site to a copy of it, less that site's energy. A structure counts as rearranged, and not as a site, if an atom of the slab has left its place, or if the adatom lies over 2 Å below where it would touch the slab from above (by covalent radii). In an exchange the adatom takes a surface atom's place, and that atom becomes the adatom. Its barrier also counts from the lowest site.", "energies_eV": {"barrier for hopping, in the easiest direction": {"r²SCAN+rVV10": 0.085, "PBEsol": 0.109, "RPBE": 0.091}, "barrier for exchange with a surface atom": {"r²SCAN+rVV10": 0.43, "PBEsol": 0.364, "RPBE": 0.429}, "adsorption energy": {"r²SCAN+rVV10": -3.178, "PBEsol": -3.413, "RPBE": -2.789}}, "agreement_between_methods": ["The barrier for hopping spans 0.024 eV among these 3 methods, or 25% of their mean size.", "The adsorption energy spans 0.624 eV among these 3 methods, or 20% of their mean size.", "Of the easiest hop and exchange, the easiest hop is lower in r²SCAN+rVV10, PBEsol and RPBE.", "They agree on the sign of each energy that more than one of them gives."], "rates_per_second": {"about": "At 25, 100, 250 and 400 °C, for crossing one copy of that saddle from the site that its barrier counts from, by transition-state theory with no tunnelling or recrossing. Every method takes r²SCAN+rVV10's prefactors, which treat the adatom alone, on a held slab, as a quantum harmonic oscillator. The prefactors haven't been checked against measurements, and an error of 0.1 eV in a barrier changes a rate 49-fold at 25 °C and 5.6-fold at 400 °C.", "hopping, in the easiest direction": {"prefactor": "2.7e12, 2.7e12, 2.6e12, 2.6e12 (from vibrations of 2.0, 3.5 and 3.8 THz at the site, and 2.6 and 4.0 THz across the saddle)", "note": "The barrier is under 3 kT from 100 °C in r²SCAN+rVV10 and RPBE, and from 250 °C in PBEsol. The motion is then no longer by separate hops, and the rate is only a scale.", "r²SCAN+rVV10": "9.7e10, 1.9e11, 4.0e11, 6.1e11", "PBEsol": "3.8e10, 8.9e10, 2.4e11, 4.0e11", "RPBE": "7.7e10, 1.6e11, 3.5e11, 5.5e11", "fastest_over_slowest": "2.5, 2.1, 1.7, 1.5"}, "exchange with a surface atom": {"prefactor": "2.7e12, 2.7e12, 2.6e12, 2.6e12 (assumed to be that for hopping in the easiest direction, so these rates may be tenfold off or more)", "r²SCAN+rVV10": "1.4e5, 4.1e6, 1.9e8, 1.6e9", "PBEsol": "1.9e6, 3.2e7, 8.2e8, 5.0e9", "RPBE": "1.5e5, 4.3e6, 1.9e8, 1.6e9", "fastest_over_slowest": "13, 7.8, 4.3, 3.1"}}, "routes_in_r²SCAN+rVV10": {"barrier for hopping, in the easiest direction": "Routes of this height span the whole plane. On the corrected potential one of them has 2 moves, of 1.5 and 1.7 Å, and advances by (1.6, 2.8) Å.", "barrier for exchange with a surface atom": "On the corrected potential the Mg atom that is pushed out ends 2.4 Å from where the adatom was."}, "sites_and_saddles_in_r²SCAN+rVV10": {"lowest site": {"place": "a bridge", "nearest_neighbours_A": "2 Mg at 2.62, 1 Mg at 2.89, 1 Mg at 2.96", "height_over_the_clean_slab's_outermost_atom_A": 1.73, "most_displaced_atom_of_the_slab": "Mg, by 0.35 Å", "adatom's_Hirshfeld_moment_muB": 0.0, "change_in_the_work_function_eV": 0.23, "atoms_around_the_adatom_A": "Ge 0.00 0.00 0.00; Mg -1.80 -0.05 -1.91; Mg 1.80 -0.05 -1.91; Mg 0.00 2.48 -1.48; Mg 0.00 -2.54 -1.52; Mg 0.00 0.82 -4.39"}, "saddle of the hop": {"energy_over_the_lowest_site_eV": 0.085, "place": "0.2 Å from an fcc hollow (above no atom of the second layer)", "nearest_neighbours_A": "1 Mg at 2.65, 2 Mg at 2.71", "height_over_the_clean_slab's_outermost_atom_A": 1.83, "most_displaced_atom_of_the_slab": "Mg, by 0.20 Å", "adatom's_Hirshfeld_moment_muB": 0.0, "change_in_the_work_function_eV": 0.24, "adatom's_rough_share_of_the_motion_along_the_path": 0.6, "atoms_around_the_adatom_A": "Ge 0.00 0.00 0.00; Mg -1.51 0.87 -2.00; Mg 1.78 0.81 -1.88; Mg 0.19 -1.95 -1.88; Mg 0.16 3.52 -1.77; Mg -2.97 -1.90 -1.77"}, "saddle of the exchange": {"energy_over_the_lowest_site_eV": 0.43, "nearest_neighbours_A": "2 Mg at 2.44, 1 Mg at 2.61, 1 Mg at 2.79", "height_over_the_clean_slab's_outermost_atom_A": 0.48, "most_displaced_atom_of_the_slab": "Mg, by 1.05 Å, with its neighbours 1 Ge at 2.44, 1 Mg at 2.70, 1 Mg at 2.93, 1 Mg at 3.14 Å", "adatom's_Hirshfeld_moment_muB": 0.0, "change_in_the_work_function_eV": -0.02, "adatom's_rough_share_of_the_motion_along_the_path": 0.46, "atoms_around_the_adatom_A": "Ge 0.00 0.00 0.00; Mg -2.39 -0.48 0.12; Mg 2.28 -0.46 -0.75; Mg 0.02 2.57 -0.46; Mg 0.01 -2.74 -0.48; Mg 0.04 0.57 -2.90; Mg -1.61 -2.10 -3.10; Mg -3.21 2.47 -0.56; Mg 3.25 2.49 -0.59; Mg 1.63 -2.16 -3.20"}, "end of the exchange": {"nearest_neighbours_A": "1 Mg at 2.59, 2 Mg at 2.70, 2 Mg at 2.71, 1 Mg at 3.02, 1 Mg at 3.11", "height_over_the_clean_slab's_outermost_atom_A": -0.68, "most_displaced_atom_of_the_slab": "Mg, by 1.58 Å, with its neighbours 1 Ge at 2.59, 2 Mg at 2.95, 2 Mg at 3.34 Å", "adatom's_Hirshfeld_moment_muB": 0.0, "change_in_the_work_function_eV": -0.2, "atoms_around_the_adatom_A": "Ge 0.00 0.00 0.00; Mg -1.45 0.84 1.98; Mg -0.67 -1.55 -2.11; Mg 1.01 1.36 -2.11; Mg 0.97 -2.45 0.64; Mg 2.61 0.38 0.63; Mg -2.15 1.24 -1.72; Mg -2.21 -2.10 0.60; Mg 0.72 2.97 0.60; Mg 2.48 -1.43 -1.97; Mg -4.09 0.45 0.71; Mg -2.43 3.32 0.71"}}, "clean_surface": {"work_function_eV": {"r²SCAN+rVV10": 3.96, "PBEsol": 3.86, "RPBE": 3.73}}, "free_atom": {"moment_muB": {"r²SCAN+rVV10": 2.0, "PBEsol": 2.0, "RPBE": 2.0}}, "run_times": ["r²SCAN+rVV10 relaxation of a bulk metal in the DFT code (2 atoms): 15 s on 8 vCPUs (AMD EPYC).", "r²SCAN+rVV10 relaxation of a clean slab (64 atoms): 142 s on 16 vCPUs (AMD EPYC).", "search for sites and paths on the learned potential PET-MAD-S v1.6.0 (65 atoms): 147 s on 8 vCPUs (AMD EPYC).", "r²SCAN+rVV10 single points that steer the search in the DFT code, 3 runs (65 atoms): 15 to 27 s each on one H100.", "search for sites and paths on the learned potential PET-MAD-S v1.6.0, corrected to the DFT points so far, 3 runs (65 atoms): 127 to 259 s each on 8 vCPUs (AMD EPYC, Intel Xeon).", "r²SCAN+rVV10 points that settle a minimum, and its search for lower states, in the DFT code, 2 runs (65 atoms): 26 to 30 s each on one H100.", "r²SCAN+rVV10 points that settle a saddle, and its search for lower states, in the DFT code, 3 runs (65 atoms): 31 to 49 s each on one H100.", "r²SCAN+rVV10 single point of a clean slab, with the search for lower states, in the DFT code (64 atoms): 157 s on 16 vCPUs (AMD EPYC).", "r²SCAN+rVV10 states of a free atom in the DFT code (1 atoms): 199 s on 8 vCPUs (Intel Xeon).", "r²SCAN+rVV10 single points for the adatom's vibrations in the DFT code, 2 runs (65 atoms): 19 to 21 s each on one H100.", "PBEsol relaxation of a bulk metal in the DFT code (2 atoms): 7 s on 8 vCPUs (AMD EPYC).", "PBEsol relaxation of a clean slab, 2 runs (64 atoms): 26 to 138 s each on 16 vCPUs (AMD EPYC, Intel Xeon).", "PBEsol single point of a clean slab, with the search for lower states, in the DFT code (64 atoms): 162 s on 16 vCPUs (Intel Xeon).", "PBEsol states of a free atom in the DFT code (1 atoms): 44 s on 8 vCPUs (Intel Xeon).", "PBEsol points that settle a minimum, and its search for lower states, in the DFT code (65 atoms): 23 s on one H100.", "PBEsol points that settle a saddle, and its search for lower states, in the DFT code, 3 runs (65 atoms): 23 to 31 s each on one H100.", "RPBE relaxation of a bulk metal in the DFT code (2 atoms): 7 s on 8 vCPUs (AMD EPYC).", "RPBE relaxation of a clean slab, 2 runs (64 atoms): 17 to 274 s each on 16 vCPUs (AMD EPYC, Intel Xeon).", "RPBE single point of a clean slab, with the search for lower states, in the DFT code (64 atoms): 136 s on 16 vCPUs (AMD EPYC).", "RPBE states of a free atom in the DFT code (1 atoms): 73 s on 8 vCPUs (AMD EPYC 9755).", "RPBE points that settle a minimum, and its search for lower states, in the DFT code (65 atoms): 53 s on one H100.", "RPBE points that settle a saddle, and its search for lower states, in the DFT code, 3 runs (65 atoms): 30 to 86 s each on one H100."]}